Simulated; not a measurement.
{"formula": "BaHfF6", "space_group": "Cmme", "property": "point defect", "of": {"defect": "S on F's site", "site": ["F", "8m", 0, 0.0656, 0.1571]}, "method": {"name": "HSE06 supercell at one k-point, with the atoms held where r²SCAN left them after a search in PBEsol, and corrected for its size", "program": "VASP 6.6.1, with our DFT code for the band gap and the permittivities, and pydefect 0.10.1 for the correction"}, "notes": ["The remaining notes are on the crystal's structure and ground state.", "The gap of a halide in r²SCAN is typically 25 to 35% too narrow, by our tests.", "With spin–orbit coupling a gap in r²SCAN is usually too narrow, so it needn't be nearer the real one than the gap without."], "caution": "Some of these results are doubtful; see the notes after them.", "values": {"host_band_gap_eV": 9.53, "stable_charges": [3, 1, 0, -1], "further_charges_may_be_stable": true, "transition_levels": [{"charges": "+3/+1", "above_valence_band_eV": 3.54, "below_conduction_band_eV": 5.98}, {"charges": "+1/0", "above_valence_band_eV": 4.29, "below_conduction_band_eV": 5.24}, {"charges": "0/-1", "above_valence_band_eV": 4.61, "below_conduction_band_eV": 4.91}]}, "structure": {"cell": {"a": 7.578, "b": 11.487, "c": 5.459}, "sites": [["Ba", "4g", 0, 0.25, 0.4375], ["Hf", "4a", 0.25, 0, 0], ["F", "8m", 0, 0.0656, 0.1571], ["F", "16o", 0.1922, 0.1259, 0.7525]], "relaxed_in": "r²SCAN", "starting_structure": "a calculated one from the Materials Project"}, "ground_state": {"method": "r²SCAN", "program": "our DFT code", "energy_above_hull_meV_per_atom": 9, "magnetic_order": "none"}, "notes_on_the_results": {"notes": ["Charges from +3 to −1 were calculated, in a supercell of 96 atoms whose images lie 10.9 Å apart. There, at one mean-value k-point, away from Γ, VASP relaxed 18 defect structures with PBEsol, and then, with r²SCAN, the best at each charge that the defect held. A relaxation stops, often at its first step in the second functional, once it is predicted to gain under 4 meV more in the first or 8 meV in the second, and that gain is counted. One that runs out of steps may have up to 50 meV left. The size correction (after Kumagai and Oba) uses a static permittivity of 8.2 to 13.3 by axis. Of two sites it is on the one that is lowest at a charge of −1, by 0.09 eV in PBEsol. Its other charges were started only there, and on another site its levels may differ.", "VASP then ran HSE06 on five of the defect's structures and on the perfect cell, with the atoms held. Those are the states that were stable in r²SCAN or might become so, and the hybrid hasn't tested any other charge. The valence-band top is the perfect cell's highest level, moved by r²SCAN's step from its k-point to the true top, and the gap of 9.5 eV is HSE06's by our DFT code. These values leave out spin–orbit coupling, which narrows the ground state's gap by 0.13 eV.", "As the Fermi level rises through the gap, the defect's charge goes from +3 to +1, then 0, then −1. (+3/+1) lies 3.54 eV above the valence-band top and 5.98 eV below the conduction-band bottom. It takes more than one electron at once (negative U), and there the charge +2 lies 0.13 eV higher. (+1/0) lies 4.29 eV above the valence-band top and 5.24 eV below the conduction-band bottom. (0/−1) lies 4.61 eV above the valence-band top and 4.91 eV below the conduction-band bottom.", "Counting from the valence-band top, the study from r²SCAN's energies, in the same gap, has (+3/+1) at 3.51 eV; (+1/0) at 4.09 eV; (0/−1) at 4.62 eV.", "At a charge of −1, it has 2 Hf at 2.52 Å, 5 F at 2.70 to 2.89 Å and 2 Ba at 2.91 to 3.23 Å, where F had 2 Hf at 2.21 Å, 5 F at 2.28 to 2.68 Å and 1 Ba at 2.61 Å, and lies 0.9 Å off the site, and 2 F atoms have moved 0.7 Å away from the defect's site. At a charge of 0, with one unpaired electron and 75% of the atoms' spin on one S, it has 7 F at 2.57 to 3.07 Å, 2 Hf at 2.58 to 2.75 Å and 1 Ba at 2.99 Å, where F had 2 Hf at 2.21 Å, 5 F at 2.28 to 2.68 Å and 1 Ba at 2.61 Å, and lies 1.1 Å off the site, and one F atom has moved 0.7 Å away from the defect's site. At a charge of +1, it has 3 F at 1.97 to 2.83 Å, where F had 2 Hf at 2.21 Å, 5 F at 2.28 to 2.68 Å and 1 Ba at 2.61 Å (of which 1 Ba is now 3.00 Å away, 2 Hf are now 2.50 to 3.11 Å away and 2 F are now 2.78 to 3.04 Å away), and lies 1.1 Å off the site, and one F atom has moved 1.0 Å away from the defect's site. At a charge of +3, it has 4 F at 1.85 to 1.96 Å, where F had 2 Hf at 2.21 Å, 5 F at 2.28 to 2.68 Å and 1 Ba at 2.61 Å (of which 1 Ba is now 3.26 Å away, 2 Hf are now 3.49 Å away and 3 F are now 2.88 to 3.02 Å away), and lies 2.0 Å off the site, and one F atom has moved 1.0 Å towards the defect's site.", "No charge more positive than +3 was calculated, though it may reach one, so a level may be missing. At a charge of +3 it has moved so far that it is really an interstitial beside a vacancy. Only the nearest neighbours are listed, so longer bonds may be left out.", "HSE06 often makes so wide a gap too narrow, by a few tenths of an eV or, in the widest, by over 2 eV, so levels may lie further from one edge or both than is given, and one just inside the true gap may be missed.", "The remaining notes are on the crystal's structure and ground state.", "The crystal lies 9 meV per atom above another structure of this formula, one built by analogy with a form of BaZrF₆, in space group P2_1/c."], "on_the_method": {"known_error": "Only two deep acceptors' levels were checked, which were 0.06 and 0.13 eV deeper than measured."}}, "run_times": {"this_property": ["Our DFT code, r²SCAN single point (16 atoms, 48 k-points): 10 s on 4 vCPUs (AMD EPYC).", "Our DFT code, HSE06 single point with band energies (16 atoms, 36 k-points, bands at 4 k-points): 68 s on 16 vCPUs (AMD EPYC).", "Our DFT code, r²SCAN single point with band energies (16 atoms, 90 k-points, bands at 4 k-points): 14 s on 4 vCPUs (AMD EPYC).", "Our DFT code, r²SCAN DFPT Γ-point phonons, permittivity and Born charges with their ground state (16 atoms, 48 k-points, further k-points of its own for the field's response): 31 s on 16 vCPUs (AMD EPYC).", "pydefect, finite-size charge corrections, 23 runs: 2 to 3 s each on 4 vCPUs, summing to 51 s.", "Its runs, timed or not, include those on the perfect crystal, and the semilocal search for the defect's structures."]}}